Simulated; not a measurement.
{"formula": "Rb2LaPaSe4", "space_group": "P2/m", "property": "plasma frequency and Fermi velocity", "method": {"name": "r²SCAN+rVV10", "program": "The DFT code and BoltzTraP2 26.3.1", "known_error": "In our tests on 28 metals, its plasma frequencies missed the measured ones by 13% in the median and were mostly too high, most of all in the magnets Fe and FeSn, at 1.7 and 2.6 times the measured."}, "notes": ["BoltzTraP2 interpolated the bands from 323 irreducible k-points. The sums over the Fermi surface are at 300 K, without spin–orbit coupling. The plasma frequency is Drude's, unscreened. All electrons are taken to have one mean free path λ, which isn't calculated. Correlations that make electrons heavier are left out.", "In reality an actinide's 5f bands are much changed by spin–orbit coupling and by correlation, which are left out, so these figures are only a rough guide wherever those bands reach the Fermi level.", "These are the figures of the magnetic order that is given, and can change much with that order.", "The remaining notes are on the crystal's structure and ground state.", "Few compounds of Pa have been made, so a missing competing phase is likelier than usual.", "A partly filled 5f shell has several states in r²SCAN, and a calculation can end in one that is up to 0.1 eV per atom above the lowest, with another gap and another ranking of the magnetic orders.", "r²SCAN puts the filled 5f levels of protactinium too high and the empty ones too low, which can close a gap.", "r²SCAN+rVV10 can give a metal moments that are too large, or that the real one lacks, and can choose the wrong order."], "caution": "The crystal's structure or ground state is in some doubt; see the notes after the results.", "values": {"plasma_frequency_eV": 0.72, "rms_fermi_velocity_1e5_m_per_s": 1.33, "resistivity_times_mean_free_path_1e-16_ohm_m2": 149, "lowest_plasma_frequency_eV": 0.35, "highest_plasma_frequency_eV": 0.87, "resistivity_times_mean_free_path_along_best_axis_1e-16_ohm_m2": 106, "resistivity_times_mean_free_path_along_worst_axis_1e-16_ohm_m2": 660}, "structure": {"cell": {"a": 7.546, "b": 4.325, "c": 8.319, "beta": 107.45}, "sites": [["Rb", "1a", 0, 0, 0], ["Rb", "1e", 0.5, 0.5, 0], ["La", "1f", 0, 0.5, 0.5], ["Pa", "1g", 0.5, 0, 0.5], ["Se", "2m", 0.2443, 0, 0.7067], ["Se", "2n", 0.2729, 0.5, 0.2964]], "relaxed_in": "r²SCAN+rVV10", "starting_structure": "a calculated one from the Alexandria database"}, "ground_state": {"method": "r²SCAN+rVV10", "program": "dft", "energy_above_hull_meV_per_atom": 29, "magnetic_order": "antiferromagnetic", "kind_of_order_is_decided_in_this_method": false}, "notes_on_the_results": {"notes": ["The plasma frequency is 0.87 eV along a, 0.83 along b and 0.35 normal to the ab plane, with a root mean square of 0.72. On their own k-mesh, these sums have 0.37 states per eV and atom at the Fermi level.", "The resistivity times λ is 106 × 10⁻¹⁶ Ω m² along b, 108 along a and 660 normal to the ab plane, with a harmonic mean of 149.", "The remaining notes are on the crystal's structure and ground state.", "The ground state's moments on protactinium are the spins alone, without the orbital moments that spin–orbit coupling brings. The real moments on protactinium, and their order, may be quite different, or they may vanish.", "The magnetic order is undecided, since the lowest states are too close to rank with confidence.", "Spin–orbit coupling takes the ground state's density of states at the Fermi level from 0.39 to 0.53 per eV per atom."]}, "run_times": {"this_property": ["r²SCAN+rVV10 single point with band energies, 5 runs (16 atoms, 168 k-points, spin-polarised): from 58 s (bands at 46 k-points) to 3.5 min (bands at 320 k-points) on 16 vCPUs (Intel Xeon), summing to 12 min.", "BoltzTraP2, band interpolation and Boltzmann transport, 3 runs (16 atoms, 12 bands): from 2 s (46 irreducible k-points) to 3 s (323 irreducible k-points) on 4 vCPUs (AMD EPYC), summing to 8 s.", "Together these used 3.2 vCPU-hours."]}}